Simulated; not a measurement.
{"formula": "ZrTiNb", "space_group": "Imma", "property": "a calculation that gave no result", "of": {"calculation": "magnetocrystalline anisotropy", "settings": {"functional": "r2SCAN", "self-consistent": false}}, "method": {"name": "magnetocrystalline anisotropy, for the crystal as relaxed in r²SCAN", "program": "dft"}, "notes": ["The remaining notes are on the crystal's structure and ground state.", "r²SCAN can give a metal moments that are too large, or that the real one lacks, and can choose the wrong order."], "caution": "The crystal's structure or ground state is in some doubt; see the notes after the results.", "structure": {"cell": {"a": 5.491, "b": 5.481, "c": 7.971}, "sites": [["Zr", "4e", 0, 0.25, 0.6259], ["Ti", "4a", 0, 0, 0], ["Nb", "4c", 0.25, 0.25, 0.25]], "relaxed_in": "r²SCAN", "starting_structure": "a calculated one from the Alexandria database"}, "ground_state": {"method": "r²SCAN", "program": "dft", "energy_above_hull_meV_per_atom": 114, "magnetic_order": "ferromagnetic", "kind_of_order_is_decided_in_this_method": false}, "notes_on_the_results": {"notes": ["The anisotropy is not settled, since the spins' response to spin–orbit coupling could not be solved.", "The remaining notes are on the crystal's structure and ground state.", "The magnetic order is undecided, since the lowest states are too close to rank with confidence."]}, "run_times": {"this_calculation": ["r²SCAN single point with force-theorem magnetic anisotropy, stopped by an error (6 atoms, 7×7×7 k-mesh, spin-polarised): 11 s on 16 vCPUs (AMD EPYC)."]}}